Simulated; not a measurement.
{"formula": "Sr2AgAuO4", "space_group": "C2/m", "property": "effective masses", "method": {"name": "r²SCAN without spin–orbit coupling or phonons, as the bare bands' conductivity masses, averaged over each edge's carriers at 300 K", "program": "The DFT code and BoltzTraP2 26.3.1", "known_error": "We have no test on the edges of a gap that may lie between d levels, whose masses depend strongly on the functional."}, "notes": ["A carrier's mass is the harmonic mean over directions.", "The distance to the next band is the least at one k-point, among the states within 0.1 eV of the edge.", "Spin–orbit coupling on its heavy atoms can change the masses markedly.", "Coordinates of k are in the reciprocal axes of the conventional cell.", "The remaining notes are on the crystal's structure and ground state.", "r²SCAN puts Cu's and Ag's filled d levels too high, so such a compound's gap is typically 0.8 to 1.5 eV too narrow, and can close."], "values": {"electron_mass_mₑ": 1.3, "electron_masses_by_direction_mₑ": {"at 17° from the normal to the bc plane": 0.6, "along b": 2.8, "at 17° from c": 4.2}, "electron_density_of_states_mass_mₑ": 3.4, "effective_density_of_conduction_states_at_300_K_per_cm3": 1.5e+20, "conduction_bottom_at": "near k = (0.09, 0.99, −0.15)", "distance_to_the_next_conduction_band_eV": 1.74, "hole_mass_mₑ": 0.84, "hole_masses_by_direction_mₑ": {"along b": 0.41, "at 2° from [10−1]": 1.1, "at 28° from the normal to the ab plane": 5.4}, "hole_density_of_states_mass_mₑ": 3.2, "effective_density_of_valence_states_at_300_K_per_cm3": 1.4e+20, "valence_top_at": "near k = (0.08, 0.56, −0.45)", "distance_to_the_next_valence_band_eV": 0.24}, "structure": {"cell": {"a": 7.261, "b": 9.529, "c": 3.612, "beta": 91.42}, "sites": [["Ag", "2a", 0, 0, 0], ["Sr", "4f", 0.25, 0.25, 0.5], ["Au", "2b", 0, 0.5, 0], ["O", "4g", 0, 0.2855, 0], ["O", "4i", 0.2509, 0, 0.73]], "relaxed_in": "r²SCAN", "starting_structure": "a calculated one, made by putting other elements into a structure from the Materials Project or the Crystallography Open Database and relaxing it with the learned potential PET-OMat"}, "ground_state": {"method": "r²SCAN", "program": "dft", "energy_above_hull_meV_per_atom": 22, "magnetic_order": "none"}, "run_times": {"this_property": ["r²SCAN single point with band energies, 2 runs (8 atoms, 80 k-points): 8 s (bands at 2 k-points) and 13 s (bands at 116 k-points) on 4 vCPUs (AMD EPYC).", "r²SCAN single point with band energies, 4 runs (8 atoms, 80 k-points): from 6 s (bands at 274 k-points) to 13 s (bands at 320 k-points) on 16 vCPUs (AMD EPYC), summing to 36 s.", "BoltzTraP2, band interpolation and Boltzmann transport (8 atoms, 3 bands, 632 irreducible k-points): 8 s on 4 vCPUs (Intel Xeon).", "Together these used 12 vCPU-minutes."]}}